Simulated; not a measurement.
{"formula": "PtCu2Zn6", "space_group": "P-3m1", "property": "orbital make-up of the electronic states", "method": {"name": "r²SCAN, with Löwdin's projections of the states", "program": "our DFT code", "known_error": "In our tests on 61 crystals, our DFT code and VASP agreed within 0.05 eV on a centre and 1 point on a share nine times in ten, but another choice of orbitals often changes a share by 10 to 60% of itself, and typically moves a centre by 0.1 eV, or by 0.3 for an early metal's d and 0.7 for a metal's p."}, "notes": ["Our DFT code projects the states on free atoms' orbitals, made orthogonal by Löwdin's method, and our own script averages over energy, so counts and shares are approximate.", "A shell's centre is the mean energy of the middle 80% of its filled states, over all its element's atoms, and its marks are the means around their 10% and 90% points. Its count includes its share of the bonds, so a formally empty shell has one too.", "In our tests against measurement (in arXiv:1505.05245 and arXiv:2007.11150), r²SCAN put the d states of Zn and Cd 1.6 to 3.2 eV too high.", "Energies are from the Fermi level, and states are counted down to −12 eV, or −17 for Zn 3d. A shell may have gaps between its marks, so its centre is a mean and needn't be a level. Weight in a distant band can pull a mark far out, and the centre too.", "Densities of states are of both spins, and are converged to about 5%, except beside narrow peaks and in dips. Those at the Fermi level are averaged over about 0.1 eV, so beside a steep edge they take in its tail.", "These states are calculated without spin–orbit coupling, which would split Pt 5d."], "caution": "Some of these results are doubtful; see the notes after them.", "values": {"filled_shells": {"Pt 5d": {"electrons_per_atom": 9.4, "centre_eV": -3.69, "lower_mark_eV": -6.3, "upper_mark_eV": -2.0}, "Cu 3d": {"electrons_per_atom": 9.8, "centre_eV": -3.32, "lower_mark_eV": -4.5, "upper_mark_eV": -2.5}, "Zn 3d": {"electrons_per_atom": 10.0, "centre_eV": -7.89, "lower_mark_eV": -8.6, "upper_mark_eV": -7.2}}, "states_at_the_fermi_level_per_eV_per_atom": 0.19, "mean_states_per_eV_per_atom_in_ranges_from_the_fermi_level": {"−1.5 to 0 eV": 0.29, "−0.3 to 0 eV": 0.2, "0 to 0.3 eV": 0.18, "0 to 1.5 eV": 0.21}, "shares_at_the_fermi_level_percent": {"Pt 5d": 9, "Cu 3d": 6, "Zn 3d": 2, "the rest": 83}, "states_at_the_fermi_level_per_eV_per_atom_of_its_element": {"Pt 5d": 0.15, "Cu 3d": 0.054, "Zn 3d": 0.005}}, "structure": {"cell": {"a": 4.213, "c": 7.844}, "sites": [["Pt", "1a", 0, 0, 0], ["Cu", "2d", "1/3", "2/3", 0.2133], ["Zn", "2c", 0, 0, 0.3292], ["Zn", "2d", "1/3", "2/3", 0.5416], ["Zn", "2d", "1/3", "2/3", 0.8814]], "relaxed_in": "r²SCAN", "starting_structure": "a calculated one from the Alexandria database"}, "ground_state": {"method": "r²SCAN", "program": "our DFT code", "energy_above_hull_meV_per_atom": 72, "magnetic_order": "none"}, "notes_on_the_results": {"notes": ["Within 1.5 eV of the Fermi level the density of states, per eV and atom and averaged over about 0.1 eV, is highest (0.37) at −1.40 eV. Within 1.5 eV of the Fermi level it is lowest (0.18) at +0.30 eV.", "The rest of the states lies in shells that aren't named, such as most elements' outer s, or in no orbital, as between the atoms. At the Fermi level it is so large that the named shells are a poor description. Most metals' empty p shells aren't projected on, so their neighbours' counts and shares take in part of that weight."]}, "run_times": {"this_property": ["Our DFT code, r²SCAN single point with density of states (9 atoms, 500 k-points, 2,916-point k-mesh for the density of states): 17 s on 16 vCPUs (AMD EPYC)."]}}